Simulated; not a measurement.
{"formula": "Mg2Pd8P", "space_group": "P4/mmm", "property": "relaxed structure and formation energy", "method": {"name": "r²SCAN", "program": "dft", "known_error": "On alloys and other crystals with few anions or none in our tests, it missed measured formation enthalpies by 0.05 eV per atom and volumes by 1.5% on average. Its competing phases and elements may have used any of our builds. Put on one zero, their energies agreed within 0.13 meV per atom in nine of ten, but about one magnetic run in fifty ended in another state."}, "notes": ["A learned potential took the relaxation's first steps, and DFT finished it. No distortion of lower symmetry was looked for, except any that an order of spins or orbitals brings, so the crystal may be unstable against one.", "The hull is built from a list of measured and predicted phases of these elements, in the same method. Most of those were relaxed by a learned potential and then loosely by DFT, which in a few left the potential's cell as it was.", "In our tests the cohesive energies of 22 transition metals missed by 0.4 eV per atom on average, and a compound carries its elements' errors in proportion.", "The states at the Fermi level are averaged over about 0.1 eV.", "A label such as Pd1 counts that element's sites, in the structure's order.", "The formation energy is relative to hcp Mg, fcc Pd (ferromagnetic in r²SCAN, unlike the real metal; the moments lower that metal by about 10 meV per Pd atom) and black P (measured enthalpies usually start from red P or else from white P, which lies higher).", "Our list of phases has no other structure of this formula, so none was compared."], "structure": {"cell": {"a": 3.912, "c": 10.877}, "sites": [["Mg", "2g", 0, 0, 0.3155], ["Pd", "2e", 0, 0.5, 0.5], ["Pd", "2h", 0.5, 0.5, 0.3166], ["Pd", "4i", 0, 0.5, 0.1288], ["P", "1c", 0.5, 0.5, 0]], "relaxed_in": "r²SCAN", "before_relaxation": {"source": "a calculated one, made by putting other elements into a structure from the Materials Project or the Crystallography Open Database and relaxing it with the learned potential PET-OMat", "space_group": "P4/mmm", "cell": {"a": 3.943, "c": 10.982}, "sites": [["Mg", "2g", 0, 0, 0.3154], ["Pd", "2e", 0, 0.5, 0.5], ["Pd", "2h", 0.5, 0.5, 0.3177], ["Pd", "4i", 0, 0.5, 0.1285], ["P", "1c", 0.5, 0.5, 0]]}}, "values": {"formation_energy_eV_per_atom": -0.552, "energy_above_hull_meV_per_atom": 6, "cohesive_energy_eV_per_atom": 4.15, "band_gap_eV": 0.0, "states_at_fermi_level_per_eV_per_atom": 0.44, "unenhanced_sommerfeld_coefficient_mJ_per_K2_per_mol_of_atoms": 1.03, "density_g_per_cm3": 9.29, "volume_Å3_per_atom": 15.13, "magnetic_order": "none", "dimensions_of_bonding": 3, "is_polar": false, "nearest_neighbours_Å": {"Pd–P": 2.41, "Mg–Pd": 2.77, "Pd–Pd": 2.77}, "neighbours": {"Mg": "12 Pd (4 at 2.77, 4 at 2.80 and 4 at 2.82 Å) [cuboctahedron]", "Pd1": "8 Pd (4 at 2.77 and 4 at 2.79 Å) and 4 Mg at 2.80 Å [cuboctahedron]", "Pd2": "4 Mg at 2.77 Å and 8 Pd (4 at 2.79 and 4 at 2.83 Å) [cuboctahedron]", "Pd3": "2 P at 2.41 Å (109° apart), 7 Pd (4 at 2.77, 1 at 2.80 and 2 at 2.83 Å) and 2 Mg at 2.82 Å", "P": "8 Pd at 2.41 Å [PPd₈ cube]"}, "shortest_distances_of_other_pairs_Å": {"Mg–Mg": 3.91}, "lowest_mixture_of_other_formulas": [{"formula": "MgPd5P", "space_group": "P4/mmm", "share_of_atoms": 0.636, "formation_energy_eV_per_atom": -0.608, "structure_is_from": "the Materials Project"}, {"formula": "MgPd3", "space_group": "I4/mmm", "share_of_atoms": 0.364, "formation_energy_eV_per_atom": -0.471, "structure_is_from": "the Materials Project"}], "energy_above_that_mixture_meV_per_atom": 6}, "notes_on_the_results": {"notes": ["No lower state came from starting with parallel or opposed spins."]}, "run_times": {"relaxation_and_ground_state": ["The learned potential PET-MAD, first guess at the structure, which DFT may not use (11 atoms): 9 s on 4 vCPUs (AMD EPYC).", "r²SCAN single point, 9 runs (11 atoms): from 10 s (196 k-points, light settings) to 25 s (196 k-points, spin-polarised, light settings) on 4 vCPUs (AMD EPYC), summing to 2.5 min.", "r²SCAN single point, 3 runs (22 atoms, spin-polarised, light settings): from 13 s (98 k-points) to 30 s (128 k-points) on 16 vCPUs (AMD EPYC), summing to 58 s.", "r²SCAN relaxation (11 atoms, 256 k-points, 5 steps): 11 s on 16 vCPUs (AMD EPYC).", "r²SCAN single point with band energies (11 atoms, 256 k-points, bands at 126 k-points): 10 s on 16 vCPUs (AMD EPYC).", "Together these used 32 vCPU-minutes."]}}